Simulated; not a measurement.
{"formula": "KHg(BC3N3)(CN)", "space_group": "P2_1/c", "property": "electric field gradients and quadrupole couplings", "method": {"name": "r²SCAN", "program": "dft", "known_error": "These runs use's own PAW data, which differ from the ground state's."}, "notes": ["The gradients are for atoms at rest. Vzz is the tensor's principal value of largest size. A coupling is the size of eQVzz/h, for the isotope's tabulated quadrupole moment Q (Stone, IAEA, INDC(NDS)-0833, 2021). A site's number counts its element's sites in the structure's order.", "Spin–orbit coupling is left out, which can move the gradients at and beside Hg. In our tests it moved some heavy elements' by next to nothing, and Bi's in Bi₂Se₃ by over half.", "We haven't compared a gradient at Hg with measurement, so the known error doesn't cover it.", "The remaining notes are on the crystal's structure and ground state.", "The gap in r²SCAN is typically 20 to 30% too narrow, by our tests."], "structure": {"cell": {"a": 8.838, "b": 12.255, "c": 8.72, "beta": 116.31}, "sites": [["K", "4e", 0.0864, 0.1403, 0.1028], ["Hg", "4e", 0.4596, 0.6852, 0.5549], ["B", "4e", 0.3684, 0.0741, 0.7467], ["C", "4e", 0.2347, 0.0354, 0.807], ["C", "4e", 0.2862, 0.1406, 0.5771], ["C", "4e", 0.2901, 0.7248, 0.8406], ["C", "4e", 0.4743, 0.5254, 0.2368], ["N", "4e", 0.1408, 0.0059, 0.8577], ["N", "4e", 0.2018, 0.6838, 0.712], ["N", "4e", 0.2264, 0.1944, 0.4555], ["N", "4e", 0.4462, 0.1008, 0.2619]], "relaxed_in": "r²SCAN", "starting_structure": "a calculated one from the Materials Cloud three-dimensional crystals database, as copied in the data set Massive Atomic Diversity"}, "values": {"sites": {"K": {"Vzz_1e21_V_per_m2": 2.13, "asymmetry": 0.57, "isotope": "39K", "quadrupole_coupling_size_MHz": 3.1, "highest_NQR_line_MHz": 1.63}, "Hg": {"Vzz_1e21_V_per_m2": -95.2, "asymmetry": 0.01, "Vzz_axis": "along its bonds to B and C", "isotope": "201Hg", "quadrupole_coupling_size_MHz": 891, "highest_NQR_line_MHz": 446}, "B": {"Vzz_1e21_V_per_m2": -0.25, "asymmetry": 0.24, "isotope": "11B", "quadrupole_coupling_size_MHz": 0.247, "highest_NQR_line_MHz": 0.125}, "C1": {"Vzz_1e21_V_per_m2": -5.5, "asymmetry": 0.04}, "C2": {"Vzz_1e21_V_per_m2": -5.57, "asymmetry": 0.03}, "C3": {"Vzz_1e21_V_per_m2": -5.57, "asymmetry": 0.02}, "C4": {"Vzz_1e21_V_per_m2": -5.44, "asymmetry": 0.04}, "N1": {"Vzz_1e21_V_per_m2": -8.27, "asymmetry": 0.25, "isotope": "14N", "quadrupole_coupling_size_MHz": 4.09, "highest_NQR_line_MHz": 3.32}, "N2": {"Vzz_1e21_V_per_m2": -9.14, "asymmetry": 0.06, "isotope": "14N", "quadrupole_coupling_size_MHz": 4.52, "highest_NQR_line_MHz": 3.46}, "N3": {"Vzz_1e21_V_per_m2": -8.38, "asymmetry": 0.23, "isotope": "14N", "quadrupole_coupling_size_MHz": 4.14, "highest_NQR_line_MHz": 3.35}, "N4": {"Vzz_1e21_V_per_m2": -8.33, "asymmetry": 0.23, "isotope": "14N", "quadrupole_coupling_size_MHz": 4.12, "highest_NQR_line_MHz": 3.32}}}, "ground_state": {"method": "r²SCAN", "program": "dft", "energy_above_hull_meV_per_atom": 433, "magnetic_order": "none"}, "notes_on_the_results": {"notes": ["Among the atoms of Hg, Vzz lies along 2 different directions."]}, "run_times": {"this_property": ["r²SCAN single point with electric field gradients (44 atoms, 48 k-points): 2.9 min on 4 vCPUs (Intel Xeon)."]}}